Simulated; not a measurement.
{"formula": "LaMnS3", "space_group": "Pnma", "property": "magnetic moments under pressure", "method": {"name": "r²SCAN, from cells of slightly less and more volume with the shape and atoms relaxed, at 0 K", "program": "dft", "known_error": "In our tests of r²SCAN on three strongly magnetic metals, the net moment's fall with pressure was within 12% of the measured one in two of them, but three times too small in YFe₂, and in 29 crystals whose d ln m/d ln V was 1 or more, another meta-GGA found no magnetic order in half, and typically differed by a factor of two in the rest."}, "notes": ["The remaining notes are on the crystal's structure and ground state.", "r²SCAN can give a metal moments that are too large, or that the real one lacks, and can choose the wrong order."], "caution": "Some of these results are doubtful; see the notes after them.", "values": {"log_moment_slope_with_log_volume": 0.29, "hydrostatic_bulk_modulus_GPa": 79.5}, "structure": {"cell": {"a": 7.936, "b": 3.928, "c": 13.03}, "sites": [["La", "4c", 0.0804, 0.25, 0.1676], ["Mn", "4c", 0.3482, 0.25, 0.947], ["S", "4c", 0.2074, 0.25, 0.7897], ["S", "4c", 0.3387, 0.25, 0.5089], ["S", "4c", 0.4736, 0.25, 0.1077]], "relaxed_in": "r²SCAN", "starting_structure": "a calculated one from the Open Quantum Materials Database"}, "ground_state": {"method": "r²SCAN", "program": "dft", "energy_above_hull_meV_per_atom": 40, "magnetic_order": "antiferromagnetic"}, "notes_on_the_results": {"notes": ["With 2% less and more volume (steps of 0.02 in ln V), and the shape and atoms relaxed, in the same magnetic order, the pressure changes by +1.67 and −1.51 GPa, which is a bulk modulus of 79.5 GPa. Each 1% of volume changes a by 0.42%, b by 0.33% and c by 0.25%.", "The integral of the spin density's size, which is 0.86 μB per atom, changes by −0.59% when squeezed and by +0.58% when stretched, so d ln m/d ln V is 0.29.", "Its elastic constants didn't settle whether the structure is mechanically stable, and these results are for it with its symmetry kept.", "The remaining notes are on the crystal's structure and ground state.", "Against the structure on which the magnetic orders were first compared, the lowest one's relaxation shifts atoms by up to 0.05 Å.", "The ground state's bands, in r²SCAN, touch or overlap only slightly, and that functional can close a real gap."]}, "run_times": {"this_property": ["r²SCAN relaxation in a fixed cell, 6 runs (20 atoms, 240 k-points, spin-polarised): from 66 s (2 steps) to 2.1 min (5 steps) on 16 vCPUs (AMD EPYC), summing to 9.9 min."]}}